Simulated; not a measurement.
{"formula": "La2PtS", "space_group": "R-3m", "property": "plasma frequency and Fermi velocity", "method": {"name": "r²SCAN+rVV10", "program": "The DFT code and BoltzTraP2 26.3.1", "known_error": "In our tests on 28 metals, its plasma frequencies missed the measured ones by 13% in the median and were mostly too high, most of all in the magnets Fe and FeSn, at 1.7 and 2.6 times the measured."}, "notes": ["BoltzTraP2 interpolated the bands from 1513 irreducible k-points. The sums over the Fermi surface are at 300 K, without spin–orbit coupling. The plasma frequency is Drude's, unscreened. All electrons are taken to have one mean free path λ, which isn't calculated. Correlations that make electrons heavier are left out."], "caution": "The crystal's structure or ground state is in some doubt; see the notes after the results.", "structure": {"cell": {"a": 4.128, "c": 21.772}, "sites": [["La", "6c", 0, 0, 0.2531], ["Pt", "3a", 0, 0, 0], ["S", "3b", 0, 0, 0.5]], "relaxed_in": "r²SCAN+rVV10", "starting_structure": "a calculated one from the Alexandria database"}, "values": {"plasma_frequency_eV": 2.62, "rms_fermi_velocity_1e5_m_per_s": 3.62, "resistivity_times_mean_free_path_1e-16_ohm_m2": 28.2, "lowest_plasma_frequency_eV": 1.89, "highest_plasma_frequency_eV": 2.91, "resistivity_times_mean_free_path_along_best_axis_1e-16_ohm_m2": 23.1, "resistivity_times_mean_free_path_along_worst_axis_1e-16_ohm_m2": 50.4}, "ground_state": {"method": "r²SCAN+rVV10", "program": "dft", "energy_above_hull_meV_per_atom": 98, "magnetic_order": "none"}, "notes_on_the_results": {"notes": ["The plasma frequency is 2.91 eV in the ab plane and 1.89 along c, with a root mean square of 2.62. On their own k-mesh, these sums have 0.54 states per eV and atom at the Fermi level.", "The resistivity times λ is 23.1 × 10⁻¹⁶ Ω m² in the ab plane and 50.4 along c, with a harmonic mean of 28.2.", "The remaining notes are on the crystal's structure and ground state.", "Spin–orbit coupling takes the ground state's density of states at the Fermi level from 0.58 to 0.42 per eV per atom. So large a change may come from a sharp peak, and is then unreliable."]}, "run_times": {"this_property": ["r²SCAN+rVV10 single point with band energies, 2 runs (4 atoms, 500 k-points): 15 s (bands at 98 k-points) and 16 s (bands at 213 k-points) on 4 vCPUs (Intel Xeon).", "r²SCAN+rVV10 single point with band energies, 5 runs (4 atoms, 500 k-points): from 6 s (bands at 320 k-points) to 13 s (bands at 1,513 k-points) on 16 vCPUs (AMD EPYC), summing to 40 s.", "BoltzTraP2, band interpolation and Boltzmann transport, 4 runs (4 atoms, 3 bands): from 3 s (98 irreducible k-points) to 16 s (1,513 irreducible k-points) on 4 vCPUs (AMD EPYC), summing to 26 s.", "Together these used 14 vCPU-minutes."]}}